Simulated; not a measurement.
{"formula": "AcMg3P3", "space_group": "R-3", "property": "relaxed structure and formation energy", "method": {"name": "r²SCAN+rVV10", "program": "dft", "known_error": "On compounds with a large volume per atom in our tests, it missed measured formation enthalpies by 0.06 eV per atom and volumes by 1.7% on average."}, "notes": ["A learned potential took the relaxation's first steps, and DFT finished it. No distortion of lower symmetry was looked for, except any that an order of spins or orbitals brings, so the crystal may be unstable against one.", "The values with spin–orbit coupling rest on a further run, with no atom moved. All the others leave it out.", "The hull is built from a list of measured and predicted phases of these elements, in the same method. Most of those were relaxed by a learned potential and then loosely by DFT, which in a few left the potential's cell as it was.", "The formation energy is relative to fcc Ac, hcp Mg and black P (measured enthalpies usually start from red P or else from white P, which lies higher).", "Our list of phases has no other structure of this formula, so none was compared.", "Actinium has no stable isotope, so this crystal is radioactive.", "The gap in r²SCAN+rVV10 is typically 20 to 30% too narrow, by our tests."], "structure": {"cell": {"a": 7.454, "c": 21.722}, "sites": [["Ac", "6c", 0, 0, 0.1668], ["Mg", "18f", 0.0074, 0.3165, 0.6227], ["P", "18f", 0.0042, 0.3518, 0.4105]], "relaxed_in": "r²SCAN+rVV10", "before_relaxation": {"source": "a calculated one from the Alexandria database", "space_group": "R-3", "cell": {"a": 7.497, "c": 21.741}, "sites": [["Ac", "6c", 0, 0, 0.1668], ["Mg", "18f", 0.0075, 0.317, 0.6225], ["P", "18f", 0.0042, 0.352, 0.4111]]}}, "values": {"formation_energy_eV_per_atom": -1.04, "energy_above_hull_meV_per_atom": 39, "cohesive_energy_eV_per_atom": 3.89, "band_gap_eV": 1.69, "gap_is_direct": false, "least_direct_gap_eV": 2.02, "density_g_per_cm3": 3.74, "volume_Å3_per_atom": 24.89, "magnetic_order": "none", "formation_energy_with_spin_orbit_eV_per_atom": -1.039, "band_gap_with_spin_orbit_eV": 1.68, "least_direct_gap_with_spin_orbit_eV": 2.02, "dimensions_of_bonding": 3, "is_polar": false, "nearest_neighbours_Å": {"Mg–P": 2.56, "Ac–P": 3.09}, "neighbours": {"Ac": "6 P (3 at 3.09 and 3 at 3.13 Å) [AcP₆ octahedron, angles 85 to 98°]", "Mg": "4 P at 2.56 to 2.63 Å [MgP₄ tetrahedron, angles 105 to 122°]", "P": "4 Mg at 2.56 to 2.63 Å and 2 Ac at 3.09 and 3.13 Å"}, "shortest_distances_of_other_pairs_Å": {"Mg–Mg": 3.09, "Ac–Mg": 3.67}, "lowest_mixture_of_other_formulas": [{"formula": "Mg3P2", "space_group": "Ia-3", "share_of_atoms": 0.714, "formation_energy_eV_per_atom": -0.811, "structure_is_from": "the Materials Project"}, {"formula": "AcP", "space_group": "Fm-3m", "share_of_atoms": 0.286, "formation_energy_eV_per_atom": -1.746, "structure_is_by_analogy": true}], "energy_above_that_mixture_meV_per_atom": 39}, "notes_on_the_results": {"notes": ["Through its 6 P, Ac shares edges with 3 Ac and 6 Mg, and corners with 12 Mg. Through its 4 P, Mg shares edges with 2 Ac and 3 Mg, and corners with 4 Ac and 6 Mg (Mg–P–Mg 103 to 119°).", "No moments survive from a start with parallel spins.", "The band gap is indirect, from Γ to the zone-boundary point k = (0, 0.5, 1). The least direct gap lies at a point near k = (0, 0.45, 0.33). Here k is in the reciprocal axes of the conventional cell."]}, "run_times": {"relaxation_and_ground_state": ["The learned potential PET-MAD, first guess at the structure, which DFT may not use (14 atoms): 12 s on 4 vCPUs (AMD EPYC).", "r²SCAN+rVV10 single point, 3 runs (14 atoms): from 35 s (25 k-points) to 89 s (3×3×3 k-mesh, spin-polarised) on 4 vCPUs (Intel Xeon), summing to 2.9 min.", "r²SCAN+rVV10 relaxation (14 atoms, 3×3×3 k-mesh, 6 steps): 75 s on 16 vCPUs (Intel Xeon).", "r²SCAN+rVV10 single point with band energies, 3 runs (14 atoms, 3×3×3 k-mesh): from 17 s (bands at 51 k-points) to 22 s (bands at 30 k-points) on 16 vCPUs (Intel Xeon), summing to 57 s.", "r²SCAN+rVV10+SOC single point with band energies (14 atoms, 25 k-points, bands at 12 k-points): 71 s on 16 vCPUs (Intel Xeon).", "Together these used 66 vCPU-minutes."]}}